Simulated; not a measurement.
{"formula": "ThIrSi3", "space_group": "I4mm", "property": "orbital make-up of the electronic states", "method": {"name": "r²SCAN, with Löwdin's projections of the states", "program": "our DFT code", "known_error": "In our tests on 61 crystals, our DFT code and VASP agreed within 0.05 eV on a centre and 1 point on a share nine times in ten, but another choice of orbitals often changes a share by 10 to 60% of itself, and typically moves a centre by 0.1 eV, or by 0.3 for an early metal's d and 0.7 for a metal's p."}, "notes": ["Our DFT code projects the states on free atoms' orbitals, made orthogonal by Löwdin's method, and our own script averages over energy, so counts and shares are approximate.", "A shell's centre is the mean energy of the middle 80% of its filled states, over all its element's atoms, and its marks are the means around their 10% and 90% points. Its count includes its share of the bonds, so a formally empty shell has one too.", "Energies are from the Fermi level, and states are counted down to −12 eV, or −17 for Th 6d and Si 3p. A shell may have gaps between its marks, so its centre is a mean and needn't be a level. Weight in a distant band can pull a mark far out, and the centre too.", "Densities of states are of both spins, and are converged to about 5%, except beside narrow peaks and in dips. Those at the Fermi level are averaged over about 0.1 eV, so beside a steep edge they take in its tail.", "The rest of the states lies in shells that aren't named, such as most elements' outer s, or in no orbital, as between the atoms. Most metals' empty p shells aren't projected on, so their neighbours' counts and shares take in part of that weight.", "The d shell of Th is wide enough to take in part of the neighbours' states, so its weight in the filled states and at the Fermi level can be too high.", "The f shell of Th is empty in the free atom, so its count is mixed in from other states, and its weight in the filled states and at the Fermi level depends much on the projection.", "These states are calculated without spin–orbit coupling, which would split Ir 5d, Th 5f and Th 6d."], "structure": {"cell": {"a": 4.269, "c": 9.719}, "sites": [["Th", "2a", 0, 0, 0], ["Ir", "2a", 0, 0, 0.3429], ["Si", "2a", 0, 0, 0.5875], ["Si", "4b", 0, 0.5, 0.234]], "relaxed_in": "r²SCAN", "starting_structure": "a calculated one from the Materials Project"}, "values": {"filled_shells": {"Th 6d": {"electrons_per_atom": 2.8, "centre_eV": -3.93, "lower_mark_eV": -9.2, "upper_mark_eV": -1.0}, "Th 5f": {"electrons_per_atom": 0.7, "centre_eV": -2.15, "lower_mark_eV": -6.2, "upper_mark_eV": -0.3}, "Ir 5d": {"electrons_per_atom": 8.1, "centre_eV": -4.11, "lower_mark_eV": -6.5, "upper_mark_eV": -2.0}, "Si 3p": {"electrons_per_atom": 2.6, "centre_eV": -4.4, "lower_mark_eV": -8.8, "upper_mark_eV": -1.3}}, "states_at_the_fermi_level_per_eV_per_atom": 0.35, "mean_states_per_eV_per_atom_in_ranges_from_the_fermi_level": {"−1.5 to 0 eV": 0.32, "−0.3 to 0 eV": 0.34, "0 to 0.3 eV": 0.38, "0 to 1.5 eV": 0.46}, "shares_at_the_fermi_level_percent": {"Si 3p": 30, "Th 6d": 25, "Th 5f": 17, "Ir 5d": 13, "the rest": 15}, "states_at_the_fermi_level_per_eV_per_atom_of_its_element": {"Th 6d": 0.44, "Th 5f": 0.3, "Ir 5d": 0.23, "Si 3p": 0.18}}, "ground_state": {"method": "r²SCAN", "program": "our DFT code", "energy_above_hull_meV_per_atom": 0, "magnetic_order": "none"}, "notes_on_the_results": {"notes": ["Within 1.5 eV of the Fermi level the density of states, per eV and atom and averaged over about 0.1 eV, is highest (1.09) at the upper end of that range. Within 1.5 eV of the Fermi level it is lowest (0.29) at −1.00 eV."]}, "run_times": {"this_property": ["Our DFT code, r²SCAN single point with density of states (5 atoms, 9×9×9 k-mesh, 17×17×17 k-mesh for the density of states): 40 s on 4 vCPUs (AMD EPYC)."]}}